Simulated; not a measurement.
{"formula": "ZnCrO4", "space_group": "Cmcm", "property": "band gap", "method": {"name": "HSE06, without phonons or spin–orbit coupling, but for the values that name the coupling", "program": "dft", "known_error": "We have no test on chromates, and in our tests on 35 oxides of other early transition metals with wide gaps, HSE06 lay 1.0 eV above the measured edge of absorption on average."}, "notes": ["The chromate ion also absorbs light below this gap, by an excitation within the ion, so the gap is no edge of absorption.", "Coordinates of k are in the reciprocal axes of the conventional cell."], "values": {"band_gap_eV": 3.38, "gap_type": "direct", "valence_top_at": "zone-boundary point k = (0, 1, 0)", "conduction_bottom_at": "zone-boundary point k = (0, 1, 0)", "least_direct_gap_eV": 3.38, "band_gap_with_spin_orbit_eV": 3.37}, "structure": {"cell": {"a": 5.503, "b": 8.281, "c": 6.279}, "sites": [["Zn", "4a", 0, 0, 0], ["Cr", "4c", 0, 0.3587, 0.25], ["O", "8f", 0, 0.2461, 0.0412], ["O", "8g", 0.2481, 0.974, 0.25]], "relaxed_in": "r²SCAN", "starting_structure": "a calculated one from the Materials Project"}, "ground_state": {"method": "r²SCAN", "program": "dft", "energy_above_hull_meV_per_atom": 0, "band_gap_eV": 2.24, "magnetic_order": "none"}, "notes_on_the_results": {"notes": ["The gap with spin–orbit coupling is HSE06's, less the 0.01 eV that the coupling takes from the gap in r²SCAN on this structure."]}, "run_times": {"this_property": ["HSE06 single point (12 atoms, 64 k-points): 11 s on 16 vCPUs (AMD EPYC).", "r²SCAN+SOC single point with band energies (12 atoms, 60 k-points, with a search for the band edges over many further k-points): 8 s on 16 vCPUs (AMD EPYC).", "Together these used 5.1 vCPU-minutes.", "Of these, the runs added for a study of the band edges with spin–orbit coupling (methods run: r²SCAN+SOC) used 2.1 vCPU-minutes.", "A calculation may also rest on runs that weren't added for it."]}}